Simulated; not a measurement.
{"formula": "UNi2", "space_group": "P6_3/mmc", "property": "relaxed structure and formation energy", "method": {"name": "r²SCAN", "program": "dft", "known_error": "On compounds of Pa to Cm in our tests, with or without rVV10, it missed over 50 measured formation enthalpies by 0.07 to 0.08 eV per atom and 147 volumes by 2.2% on average."}, "notes": ["A learned potential took the relaxation's first steps, and DFT finished it. No distortion of lower symmetry was looked for, except any that an order of spins or orbitals brings, so the crystal may be unstable against one.", "The values with spin–orbit coupling rest on a further run, with no atom moved and the spins started along c. All the others leave it out. With Pa to Cm we haven't tested the coupling's effect on the formation energy against measurement, and it can differ much between functionals and between programs.", "The hull is built from a list of measured and predicted phases of these elements, in the same method. Most of those were relaxed by a learned potential and then loosely by DFT, which in a few left the potential's cell as it was.", "In our tests the cohesive energies of 22 transition metals missed by 0.4 eV per atom on average, and a compound carries its elements' errors in proportion.", "In our tests the cohesive energies of Th to Cm missed by up to 1 eV per atom.", "The states at the Fermi level are averaged over about 0.1 eV.", "A label such as Ni1 counts that element's sites, in the structure's order.", "A partly filled 5f shell has several states in r²SCAN, and a calculation can end in one that is up to 0.1 eV per atom above the lowest, with another gap and another ranking of the magnetic orders. In our tests, r²SCAN's volumes for metals with moments on uranium ran from 4% too small to 7% too large.", "The moments on uranium are the spins alone, without the orbital moment, which opposes the spin and is usually as large or larger. The real moments on uranium, and their order, may be quite different, and in many such metals they vanish.", "Uranium has no stable isotope, so this crystal is radioactive.", "DFT can miss strong correlation in the 5f bands of uranium, so the real states at the Fermi level may be quite different.", "r²SCAN can give a metal moments that are too large, or that the real one lacks, and can choose the wrong order."], "caution": "Some of these results are doubtful; see the notes after them.", "structure": {"cell": {"a": 4.897, "c": 8.248}, "sites": [["U", "4f", "1/3", "2/3", 0.0569], ["Ni", "2a", 0, 0, 0], ["Ni", "6h", 0.8354, 0.6708, 0.25]], "relaxed_in": "r²SCAN", "before_relaxation": {"source": "a measured one from the Crystallography Open Database", "space_group": "P6_3/mmc", "cell": {"a": 4.966, "c": 8.252}, "sites": [["U", "4f", "1/3", "2/3", 0.056], ["Ni", "2a", 0, 0, 0], ["Ni", "6h", 0.833, 0.666, 0.25]]}}, "values": {"formation_energy_eV_per_atom": -0.235, "energy_above_hull_meV_per_atom": 30, "cohesive_energy_eV_per_atom": 5.16, "band_gap_eV": 0.0, "states_at_fermi_level_per_eV_per_atom": 0.96, "unenhanced_sommerfeld_coefficient_mJ_per_K2_per_mol_of_atoms": 2.26, "density_g_per_cm3": 13.78, "volume_Å3_per_atom": 14.27, "magnetic_order": "antiferromagnetic", "kind_of_order_is_decided_in_this_method": false, "net_moment_μB_per_formula_unit": 0.0, "formation_energy_with_spin_orbit_eV_per_atom": -0.273, "band_gap_with_spin_orbit_eV": 0.0, "states_at_fermi_level_with_spin_orbit_per_eV_per_atom": 1.1, "dimensions_of_bonding": 3, "is_polar": false, "nearest_neighbours_Å": {"Ni–Ni": 2.42, "U–Ni": 2.87}, "neighbours": {"U": "12 Ni (3 at 2.87, 3 at 2.91 and 6 at 2.92 Å) and 4 U (3 at 2.98 and 1 at 3.19 Å)", "Ni1": "6 Ni at 2.49 Å and 6 U at 2.87 Å [icosahedron]", "Ni2": "6 Ni (2 at 2.42, 2 at 2.48 and 2 at 2.49 Å) and 6 U (2 at 2.91 and 4 at 2.92 Å) [icosahedron]"}, "lowest_mixture_of_other_formulas": [{"formula": "UNi4", "space_group": "C2/m", "share_of_atoms": 0.556, "formation_energy_eV_per_atom": -0.24, "structure_is_by_analogy": true}, {"formula": "UNi", "space_group": "Fd-3m", "share_of_atoms": 0.444, "formation_energy_eV_per_atom": -0.295, "structure_is_from": "Alexandria"}], "energy_above_that_mixture_meV_per_atom": 30}, "measured": ["Measured at an unlisted temperature: a = 4.966 Å and c = 8.252 Å (Baenziger et al., Acta Crystallographica 3, 34, 1950; COD 2310166). The relaxed volume is 2.8% smaller. In the measured cell, the relaxed fractional coordinates put every atom within 0.03 Å of its measured place.", "The measured magnetic order of its U atoms is ferromagnetic, by neutron diffraction, at low temperature (quoted by Nykwest et al., RSC Advances, 2023).", "The measured Curie temperature of its U atoms is 21 K, by polarised neutron diffraction (quoted by Nykwest et al., RSC Advances, 2023).", "Another published value of the Curie temperature of its U atoms is 23.5 K, by magnetic measurements (Burzo and Valeanu, Applied Physics A, 1984).", "A real order can be non-collinear, or repeat over a longer distance than any of the few arrangements that are calculated.", "Measured: Sommerfeld coefficient 28.3 mJ/(K²·mol of atoms) (hexagonal Laves, low-temperature specific heat).", "Measured: band gap 0 eV (hexagonal Laves, a metal, no gap).", "Measured: density 13.46 g/cm³ (C14).", "Measured: formation enthalpy -0.3927 eV/atom (295 K, solution calorimetry in liquid aluminium).", "Measured: formation enthalpy -113.7 kJ/mol, or -0.3927 eV/atom (295 K, solution calorimetry in liquid aluminium).", "Measured: formation enthalpy -113.7 kJ/mol (295 K, solution calorimetry in liquid aluminium).", "Measured: saturation moment per atom 0.04 μB (MgZn2 type, 4.2 K).", "Measured: saturation moment per atom 0.04 μB.", "Measured: saturation moment per atom 0.0433 μB (hexagonal Laves).", "Measured: volume 14.69 Å³/atom (diffraction)."], "notes_on_the_results": {"notes": ["The formation energy is relative to α-U and ferromagnetic fcc Ni.", "Another structure of this formula, one built by analogy in space group Fd-3m, lies 26 meV per atom above the crystal.", "The relaxed crystal is itself among the listed phases, and the Materials Project or the COD lists a sample in its space group.", "The magnetic order is undecided, since the lowest states are too close to rank with confidence.", "In its magnetic order, a distortion strains the crystal by up to 0.5% and shifts atoms by up to 0.03 Å, which is averaged out in the structure that is given."]}, "run_times": {"relaxation_and_ground_state": ["r²SCAN single point, 12 runs: from 40 s (12 atoms, 75 k-points, spin-polarised) to 7.7 min (12 atoms, 864 k-points, spin-polarised) on 4 vCPUs, summing to 39 min.", "r²SCAN single point, 3 runs (spin-polarised): from 29 s (48 atoms, 80 k-points, light settings) to 44 s (24 atoms, 432 k-points) on one H100 GPU, summing to 1.8 min.", "r²SCAN single point (48 atoms, 216 k-points, spin-polarised): 20 min on 16 vCPUs (AMD EPYC).", "r²SCAN relaxation (12 atoms, 320 k-points, spin-polarised, 6 steps): 7.8 min on 4 vCPUs (Intel Xeon Platinum 8375C).", "r²SCAN relaxation (48 atoms, 72 k-points, spin-polarised, 7 steps): 2.3 min on one H100 GPU.", "r²SCAN relaxation (24 atoms, 128 k-points, spin-polarised, 6 steps): 3.4 min on 16 vCPUs (AMD EPYC).", "r²SCAN single point with band energies (48 atoms, 216 k-points, bands at 93 k-points, spin-polarised): 27 min on 16 vCPUs (AMD EPYC).", "r²SCAN single point with density of states (48 atoms, 36 k-points, 288-point k-mesh for the density of states, spin-polarised): 7.2 min on 16 vCPUs (Intel Xeon 6975P-C).", "r²SCAN+SOC single point with density of states (48 atoms, 36 k-points, 288-point k-mesh for the density of states): 2.5 h on 16 vCPUs (AMD EPYC).", "Together these used 59 vCPU-hours and 4.1 min of an H100."]}}